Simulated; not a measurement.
{"formula": "La2Ir4Sn3Ge", "space_group": "P-4m2", "property": "orbital make-up of the electronic states", "method": {"name": "r²SCAN, with Löwdin's projections of the states", "program": "our DFT code", "known_error": "In our tests on 61 crystals, our DFT code and VASP agreed within 0.05 eV on a centre and 1 point on a share nine times in ten, but another choice of orbitals often changes a share by 10 to 60% of itself, and typically moves a centre by 0.1 eV, or by 0.3 for an early metal's d and 0.7 for a metal's p."}, "notes": ["Our DFT code projects the states on free atoms' orbitals, made orthogonal by Löwdin's method, and our own script averages over energy, so counts and shares are approximate.", "A shell's centre is the mean energy of the middle 80% of its filled states, over all its element's atoms, and its marks are the means around their 10% and 90% points. Its count includes its share of the bonds, so a formally empty shell has one too.", "Energies are from the Fermi level, and states are counted down to −12 eV, or −17 for La 5d, Sn 5s, Sn 5p, Ge 4s and Ge 4p. A shell may have gaps between its marks, so its centre is a mean and needn't be a level. Weight in a distant band can pull a mark far out, and the centre too.", "Densities of states are of both spins, and are converged to about 5%, except beside narrow peaks and in dips. Those at the Fermi level are averaged over about 0.1 eV, so beside a steep edge they take in its tail.", "The rest of the states lies in shells that aren't named, such as most elements' outer s, or in no orbital, as between the atoms. Most metals' empty p shells aren't projected on, so their neighbours' counts and shares take in part of that weight.", "The d shell of La is wide enough to take in part of the neighbours' states, so its weight in the filled states and at the Fermi level can be too high.", "The f shell of La is empty in the free atom, so its count is mixed in from other states, and its weight in the filled states and at the Fermi level depends much on the projection.", "These states are calculated without spin–orbit coupling, which would split Ir 5d and Sn 5p."], "values": {"filled_shells": {"La 5d": {"electrons_per_atom": 2.1, "centre_eV": -2.55, "lower_mark_eV": -7.3, "upper_mark_eV": -0.3}, "La 4f": {"electrons_per_atom": 0.2, "centre_eV": -1.72, "lower_mark_eV": -4.6, "upper_mark_eV": -0.2}, "Ir 5d": {"electrons_per_atom": 8.2, "centre_eV": -2.6, "lower_mark_eV": -4.6, "upper_mark_eV": -1.1}, "Sn 5s": {"electrons_per_atom": 1.3, "centre_eV": -8.11, "lower_mark_eV": -9.6, "upper_mark_eV": -3.3}, "Sn 5p": {"electrons_per_atom": 2.6, "centre_eV": -3.49, "lower_mark_eV": -5.8, "upper_mark_eV": -0.7}, "Ge 4s": {"electrons_per_atom": 1.4, "centre_eV": -8.89, "lower_mark_eV": -10.6, "upper_mark_eV": -3.8}, "Ge 4p": {"electrons_per_atom": 2.7, "centre_eV": -3.43, "lower_mark_eV": -6.7, "upper_mark_eV": -0.5}}, "states_at_the_fermi_level_per_eV_per_atom": 0.54, "mean_states_per_eV_per_atom_in_ranges_from_the_fermi_level": {"−1.5 to 0 eV": 0.62, "−0.3 to 0 eV": 0.63, "0 to 0.3 eV": 0.41, "0 to 1.5 eV": 0.47}, "shares_at_the_fermi_level_percent": {"Ir 5d": 34, "La 5d": 26, "Sn 5p": 18, "Ge 4p": 9, "La 4f": 3, "Sn 5s": 3, "the rest": 7}, "states_at_the_fermi_level_per_eV_per_atom_of_its_element": {"La 5d": 0.7, "La 4f": 0.084, "Ir 5d": 0.45, "Sn 5s": 0.047, "Sn 5p": 0.32, "Ge 4s": 0.023, "Ge 4p": 0.5}}, "structure": {"cell": {"a": 4.461, "c": 10.665}, "sites": [["La", "2g", 0, 0.5, 0.2575], ["Ir", "1a", 0, 0, 0], ["Ir", "1b", 0.5, 0.5, 0], ["Ir", "2g", 0, 0.5, 0.623], ["Sn", "1c", 0.5, 0.5, 0.5], ["Sn", "2g", 0, 0.5, 0.8672], ["Ge", "1d", 0, 0, 0.5]], "relaxed_in": "r²SCAN", "starting_structure": "a calculated one from the Alexandria database"}, "ground_state": {"method": "r²SCAN", "program": "our DFT code", "energy_above_hull_meV_per_atom": 50, "magnetic_order": "none"}, "notes_on_the_results": {"notes": ["Within 1.5 eV of the Fermi level the density of states, per eV and atom and averaged over about 0.1 eV, is highest (1.02) at the lower end of that range. Within 1.5 eV of the Fermi level it is lowest (0.35) at the upper end of that range."]}, "run_times": {"this_property": ["Our DFT code, r²SCAN single point with density of states (10 atoms, 256 k-points, 1,575-point k-mesh for the density of states): 43 s on 16 vCPUs (AMD EPYC)."]}}